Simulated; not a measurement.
{"formula": "AuSn2Bi", "space_group": "Cmcm", "property": "one free layer's structure and bands, and the energy to peel it off the crystal", "method": {"name": "r²SCAN+rVV10", "program": "dft", "known_error": "In our tests its exfoliation energies lay within the wide scatter of measurements for three crystals and 35% under the one measurement for a fourth, and of gapless layers only graphene has been compared, whose work function it put 0.3 eV too low."}, "notes": ["The layer's values leave out spin–orbit coupling.", "The layer was relaxed with about 14 Å of vacuum between its images, keeping its symmetry, and wasn't tested for distortions or unstable vibrations. Its cell is converged to about 0.3% by its stress, with any steps made between relaxations in fixed cells.", "The space group and the ground state are the bulk crystal's, as are the sizes of the errors in the later notes, though their warnings about the method hold for the layer too."], "caution": "Some of these results are doubtful; see the notes after them.", "values": {"exfoliation_energy_meV_per_Å2": 36.8, "exfoliation_energy_meV_per_atom": 71, "layer_band_gap_eV": 0.0, "layer_states_at_fermi_level_per_eV_per_atom": 0.42, "layer_work_function_eV": 4.13, "layer_magnetic_order": "none", "layer_thickness_between_outermost_nuclei_Å": 11.66, "layer_strain_when_freed_percent": {"least": -2.5, "greatest": 1.0}, "layer_spacing_in_the_crystal_Å": 14.25, "shortest_contact_between_layers_Å": 3.5}, "structure": {"free_layer": {"layer_group_in_its_standard_setting": "pmmn", "cell": {"a": 3.377, "b": 4.506, "gamma": 90.0}, "columns": ["element", "x", "y", "height_Å"], "atoms": [["Au", 0.75, 0.75, -1.766], ["Au", 0.25, 0.25, 1.766], ["Sn", 0.25, 0.75, -3.963], ["Sn", 0.25, 0.25, -1.058], ["Sn", 0.75, 0.75, 1.058], ["Sn", 0.75, 0.25, 3.963], ["Bi", 0.25, 0.25, -5.83], ["Bi", 0.75, 0.75, 5.83]], "relaxed_in": "r²SCAN+rVV10"}, "bulk_crystal": {"cell": {"a": 3.344, "b": 28.496, "c": 4.622}, "sites": [["Au", "4c", 0, 0.1898, 0.25], ["Sn", "4c", 0, 0.2882, 0.25], ["Sn", "4c", 0, 0.6116, 0.25], ["Bi", "4c", 0, 0.4538, 0.25]], "relaxed_in": "r²SCAN+rVV10", "starting_structure": "a calculated one from the Alexandria database"}}, "ground_state": {"method": "r²SCAN+rVV10", "program": "dft", "energy_above_hull_meV_per_atom": 74, "magnetic_order": "none"}, "notes_on_the_results": {"notes": ["The shortest contact between the crystal's layers is Bi–Bi, which may be partly a chemical bond, unlike those in the van der Waals crystals of our tests."]}, "run_times": {"this_property": ["r²SCAN+rVV10 single point, 7 runs (8 atoms): from 16 s to 31 s (both of those: 1,020 k-points) on 16 vCPUs, summing to 2.8 min.", "r²SCAN+rVV10 single point, 2 runs (8 atoms, cell with vacuum): 28 s (204 k-points) and 70 s (192 k-points) on 4 vCPUs (Intel Xeon).", "r²SCAN+rVV10 relaxation in a fixed cell, 5 runs (8 atoms, 204 k-points, cell with vacuum, 5 steps): 12 to 17 s each on 16 vCPUs (AMD EPYC), summing to 69 s.", "r²SCAN+rVV10 single point with band energies (8 atoms, 192 k-points, bands at 134 k-points, cell with vacuum): 12 s on 16 vCPUs (AMD EPYC).", "Together these used 72 vCPU-minutes."]}}